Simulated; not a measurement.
{"material": "amorphous SiO₂/largely crystalline HfO₂ with an oxide layer of 75% P and 25% Nb", "family": "dipole layers between amorphous silica and largely crystalline hafnia", "design": {"dopant": "Nb", "codopant": "P", "share": 75}, "added_cations_1e14_per_cm2": {"Nb": 1.81, "P": 5.44}, "method": "Learned potentials made this structure. NEP89 quenched the two films, and PET-MAD relaxed them, and then, with every mass set to 25 u, melted the middle of the stack at 5000 K, held it at 3200 K for 4.5 ps, cooled it to 1400 K in 9 ps and then to 100 K, and relaxed it. r²SCAN at 500 eV (PAW, Γ point, dipole correction) then relaxed it for up to 12 steps, towards 0.12 eV/Å. Atoms tagged 0 stayed where the potentials put them, and those tagged 2 moved as one body. The undoped stacks' and crystalline oxides' values were calculated beforehand in the DFT code, with the same PAW files. A threshold shift is the vacuum step of a blank, which is the same stack with a layer of HfO₂, less this stack's. Each film's order is measured by the strongest Bragg peak of its outermost 12 cations, which is 1 in a perfect crystal. With only that many atoms, even a glass has a sizeable peak by chance. They are mostly atoms that are held during the melt, so either film can be less ordered nearer the layer. A cell counts only if a chain of bonds to oxygen joins the silica to the hafnia. By our own rule, a bond is within 1.25 times the sum of two covalent radii, or 3.1 Å for Ag, Cd, Hg, Tl, Pb, Bi and Po. This test wasn't applied to the blank's cells, or to those of the check against measurements. In trials with P alone, no chain of bonds joined the silica to the hafnia in 3 of 16 cells. The shift of such a cell is that of two separate faces with the oxide between them, and not of a bonded gate stack.", "check_against_measurements": "This method missed its check: for six elements, differences between mean shifts were 0.32 V off, where 0.25 was allowed and predicting no change gives 0.44. That supports a large change's direction, and not its size. The other quantities are unchecked. No measured shift was compared for Nb. No measured shift was compared for P.", "limits": "There is no silicon channel, gate metal or fixed charge, and the layer was put at the interface by hand. The potentials have no explicit long-range electrostatics. PET-MAD's energies favour large dipoles more than r²SCAN's do, so it probably exaggerates differences between layers. The slab's free faces can set its gap. The melt's height is fixed by an assumed volume for each oxide, which the added thickness mostly repeats.", "zero_of_the_shifts": "The blank only adds HfO₂ to HfO₂, which should shift nothing, yet its vacuum step lies 0.26 ± 0.05 V from that of the stack with no layer, for an unknown cause. So the zero of these shifts is unsure by about that much, and those from the blank were mostly more negative than the measured ones.", "threshold_shift_of_all_cells_V": {"mean": -0.595, "standard_error": 0.086, "cells": 114, "mean_from_the_stack_with_no_layer": -0.318}, "left_out_of_the_mean_because": "the gap was under 0.2 eV", "r2SCAN": {"vacuum_step_hafnia_less_silica_eV": 0.704, "slab_gap_eV": 0.009, "highest_filled_state_shares": {"Si": 0.0, "O": 0.95, "Hf": 0.03, "P": 0.01, "Nb": 0.0}, "lowest_empty_state_shares": {"Si": 0.59, "O": 0.4, "Hf": 0.0, "P": 0.01, "Nb": 0.0}, "threshold_shift_V": -2.398, "largest_force_left_eV_per_angstrom": 0.11, "dopants": {"Nb": {"effective_coordination_number": 4.88, "oxygen_bond_angstrom": 1.933, "share_of_its_oxygens_on_Si": 0.09, "share_of_its_oxygens_on_Hf": 0.73}, "P": {"effective_coordination_number": 3.88, "oxygen_bond_angstrom": 1.532, "share_of_its_oxygens_on_Si": 0.39, "share_of_its_oxygens_on_Hf": 0.39}}, "strongest_Bragg_peak_of_the_outermost": {"Hf": 1.0, "Si": 0.62}, "fewest_bonds_to_cut_to_part_the_films": 6, "Si_O_Si_bridges": 42, "oxygens_on_one_Si": 11, "O_O_bonds": 0}, "structure_from_the_learned_potentials": {"cell_angstrom": [10.5, 10.5, 30.0], "elements": "Si O O O O O Si O O O O O Si Si O Si O O O Si O O O Si O Si Si Si O O Si Si O Si Si Si O O O Si Si O Si O O Si O O O O O Si O Si O O O O Si O Si O Si O O O O O O O O O O O O O O O Hf Hf O O O O O Hf Hf Hf Hf O O O O O O O Hf O Hf Hf O Hf O Hf Hf O O O O O Hf O O O O O O Hf O O O Hf O O Hf Hf O Hf O O Hf O Hf Hf O Hf O O O O O O Hf Hf O O P P O O O Nb Nb O O O O O P O O P O P O O O O P O O O", "tags": "1101111100111111100001001000011101100010000010000010101010100010111001111112221212212121112122112122222122211121121221121211111222122122111222111111111111111111111111111111", "positions_angstrom": [[9.909, 1.464, 11.669], [10.411, 8.169, 16.524], [5.498, 1.942, 7.672], [7.047, 9.057, 11.559], [8.404, 1.917, 12.063], [4.103, 6.167, 10.207], [2.875, 5.366, 9.332], [1.917, 1.82, 14.7], [8.62, 5.064, 6.572], [3.021, 6.167, 7.878], [3.061, 1.819, 12.287], [7.329, 3.708, 10.538], [6.216, 9.967, 10.484], [7.076, 2.235, 11.178], [7.138, 7.106, 13.397], [8.032, 5.739, 13.646], [6.673, 6.403, 10.912], [2.45, 4.68, 5.669], [6.457, 4.384, 7.901], [3.416, 8.642, 6.133], [3.221, 0.674, 7.312], [8.311, 5.691, 9.161], [1.993, 8.897, 6.929], [6.089, 3.212, 6.85], [0.539, 0.036, 15.848], [8.752, 9.887, 7.194], [2.376, 6.126, 6.363], [6.188, 8.374, 7.684], [5.011, 3.895, 5.846], [3.813, 1.816, 9.794], [2.498, 5.547, 13.927], [4.288, 1.452, 11.33], [9.232, 0.253, 5.895], [7.815, 5.256, 10.687], [1.196, 7.39, 10.502], [0.744, 7.982, 7.456], [3.233, 3.182, 7.665], [9.786, 8.64, 7.367], [0.954, 7.965, 9.049], [7.53, 5.58, 7.688], [8.826, 3.444, 6.473], [0.48, 1.343, 7.512], [0.002, 1.269, 5.953], [3.533, 9.895, 5.103], [9.837, 8.685, 13.834], [3.462, 3.5, 6.065], [7.404, 2.807, 6.002], [4.726, 8.61, 7.066], [8.807, 0.345, 8.513], [3.287, 2.171, 5.159], [8.671, 5.404, 12.101], [3.953, 1.818, 8.214], [10.008, 10.329, 11.832], [2.821, 0.724, 5.706], [0.494, 2.207, 12.56], [9.991, 2.781, 5.546], [6.947, 0.9, 10.2], [9.069, 2.975, 8.015], [6.552, 7.586, 12.005], [6.768, 6.92, 7.266], [9.789, 1.638, 8.572], [0.836, 6.633, 6.525], [1.937, 2.49, 13.25], [7.237, 9.408, 7.02], [4.773, 10.394, 11.146], [10.225, 1.826, 10.106], [1.509, 5.803, 10.211], [3.229, 7.18, 5.452], [1.272, 0.677, 5.192], [1.449, 6.721, 14.111], [5.591, 2.294, 11.819], [6.059, 8.926, 9.224], [9.145, 5.325, 21.308], [8.69, 8.659, 21.096], [9.606, 7.235, 19.012], [10.068, 5.349, 24.848], [2.01, 5.354, 24.887], [7.578, 3.606, 23.079], [2.029, 1.375, 19.154], [0.862, 0.099, 24.468], [0.784, 8.838, 20.953], [10.105, 3.598, 22.891], [2.012, 8.848, 24.887], [3.148, 7.056, 19.441], [4.812, 5.36, 24.829], [10.148, 10.416, 20.701], [3.443, 8.853, 23.353], [10.455, 3.623, 20.733], [2.642, 5.133, 19.346], [3.673, 8.98, 21.343], [4.814, 1.86, 24.831], [8.832, 1.933, 21.281], [10.104, 7.1, 22.891], [4.853, 7.105, 22.87], [8.001, 8.8, 17.679], [6.787, 3.856, 19.719], [8.696, 5.356, 23.375], [3.912, 5.245, 21.21], [8.695, 1.856, 23.375], [0.863, 7.101, 24.47], [7.581, 7.108, 23.08], [6.103, 0.108, 24.463], [4.812, 8.858, 24.827], [1.356, 8.549, 15.124], [0.864, 3.6, 24.47], [2.324, 0.1, 23.069], [4.852, 3.604, 22.874], [6.044, 0.37, 16.037], [1.098, 5.434, 20.668], [3.693, 1.944, 21.208], [6.105, 3.607, 24.462], [6.202, 4.378, 16.238], [5.968, 8.95, 20.138], [7.252, 5.358, 24.892], [0.82, 1.561, 20.851], [2.327, 3.604, 23.072], [10.068, 8.856, 24.847], [7.622, 7.9, 19.362], [8.587, 0.788, 16.311], [2.014, 1.85, 24.887], [10.386, 5.205, 17.226], [6.105, 7.108, 24.459], [6.149, 6.463, 19.685], [4.364, 4.048, 18.981], [4.589, 7.304, 20.674], [6.081, 5.029, 18.131], [3.685, 0.353, 19.156], [3.444, 1.853, 23.355], [7.255, 1.86, 24.897], [7.577, 0.11, 23.081], [5.06, 3.395, 20.776], [7.252, 8.859, 24.893], [3.443, 5.355, 23.355], [4.826, 0.051, 20.671], [2.324, 7.103, 23.068], [8.695, 8.859, 23.374], [0.582, 10.483, 18.749], [4.901, 7.786, 12.051], [9.307, 3.267, 19.154], [4.851, 0.106, 22.874], [10.072, 1.85, 24.844], [10.103, 0.096, 22.888], [10.394, 7.063, 20.811], [9.573, 9.974, 17.408], [2.172, 1.534, 17.09], [6.204, 1.606, 20.599], [0.107, 9.125, 12.639], [1.931, 0.754, 15.827], [2.633, 7.909, 11.156], [2.004, 4.078, 13.507], [4.778, 6.396, 17.201], [9.348, 6.5, 16.869], [7.873, 2.141, 19.547], [8.911, 5.99, 14.95], [8.666, 0.366, 19.189], [7.257, 2.451, 15.196], [1.521, 9.428, 13.101], [3.59, 5.596, 15.13], [7.125, 1.303, 16.337], [7.027, 2.068, 17.712], [1.607, 3.359, 19.362], [3.768, 6.932, 11.519], [2.789, 7.655, 16.271], [3.419, 6.301, 16.546], [2.815, 10.083, 15.441], [2.497, 5.386, 17.334], [0.085, 7.963, 11.52], [4.903, 3.165, 14.402], [6.196, 3.607, 14.92], [6.995, 4.482, 13.849], [7.692, 6.154, 17.754], [3.4, 5.898, 12.548]]}, "structure_after_r2SCAN": {"cell_angstrom": [10.5, 10.5, 30.0], "elements": "Si O O O O O Si O O O O O Si Si O Si O O O Si O O O Si O Si Si Si O O Si Si O Si Si Si O O O Si Si O Si O O Si O O O O O Si O Si O O O O Si O Si O Si O O O O O O O O O O O O O O O Hf Hf O O O O O Hf Hf Hf Hf O O O O O O O Hf O Hf Hf O Hf O Hf Hf O O O O O Hf O O O O O O Hf O O O Hf O O Hf Hf O Hf O O Hf O Hf Hf O Hf O O O O O O Hf Hf O O P P O O O Nb Nb O O O O O P O O P O P O O O O P O O O", "tags": "1101111100111111100001001000011101100010000010000010101010100010111001111112221212212121112122112122222122211121121221121211111222122122111222111111111111111111111111111111", "positions_angstrom": [[9.837, 1.176, 11.624], [10.299, 7.616, 16.314], [5.498, 1.942, 7.672], [6.883, 8.732, 11.639], [8.36, 1.709, 12.018], [4.032, 5.88, 10.136], [2.792, 5.262, 9.216], [1.947, 1.328, 14.651], [8.62, 5.064, 6.572], [3.021, 6.167, 7.878], [2.973, 1.53, 12.205], [7.317, 3.445, 10.377], [6.159, 9.717, 10.557], [7.05, 2.011, 11.114], [6.983, 6.63, 13.388], [7.908, 5.272, 13.56], [6.564, 6.108, 10.872], [2.45, 4.68, 5.669], [6.457, 4.384, 7.901], [3.416, 8.642, 6.133], [3.221, 0.674, 7.312], [8.306, 5.596, 9.159], [1.993, 8.897, 6.929], [6.089, 3.212, 6.85], [0.402, -0.441, 15.674], [8.752, 9.887, 7.194], [2.376, 6.126, 6.363], [6.188, 8.374, 7.684], [5.011, 3.895, 5.846], [3.785, 1.71, 9.774], [2.424, 5.12, 13.794], [4.242, 1.25, 11.298], [9.232, 0.253, 5.895], [7.748, 5.008, 10.614], [1.09, 7.143, 10.439], [0.744, 7.982, 7.456], [3.233, 3.182, 7.665], [9.786, 8.64, 7.367], [1.005, 7.875, 9.033], [7.53, 5.58, 7.688], [8.826, 3.444, 6.473], [0.48, 1.343, 7.512], [0.002, 1.269, 5.953], [3.533, 9.895, 5.103], [9.5, 8.344, 13.632], [3.462, 3.5, 6.065], [7.404, 2.807, 6.002], [4.726, 8.61, 7.066], [8.807, 0.345, 8.513], [3.287, 2.171, 5.159], [8.592, 5.074, 12.021], [3.953, 1.818, 8.214], [9.866, 10.027, 11.651], [2.821, 0.724, 5.706], [0.416, 1.752, 12.62], [9.991, 2.781, 5.546], [6.935, 0.607, 10.236], [9.069, 2.975, 8.015], [6.43, 7.233, 12.035], [6.768, 6.92, 7.266], [9.789, 1.638, 8.572], [0.836, 6.633, 6.525], [1.865, 2.074, 13.254], [7.237, 9.408, 7.02], [4.695, 10.187, 11.113], [10.221, 1.732, 10.117], [1.378, 5.569, 10.005], [3.229, 7.18, 5.452], [1.272, 0.677, 5.192], [1.399, 6.325, 13.894], [5.549, 2.118, 11.698], [6.053, 8.752, 9.245], [8.866, 4.582, 20.983], [8.4, 7.937, 20.811], [9.402, 6.598, 18.788], [9.722, 4.571, 24.55], [1.665, 4.576, 24.589], [7.233, 2.828, 22.781], [1.819, 0.639, 19.063], [0.517, -0.679, 24.17], [0.503, 8.142, 20.729], [9.76, 2.82, 22.593], [1.666, 8.07, 24.59], [2.87, 6.298, 19.151], [4.467, 4.582, 24.531], [9.816, 9.703, 20.434], [3.098, 8.075, 23.055], [10.196, 2.892, 20.451], [2.36, 4.381, 19.009], [3.382, 8.19, 21.04], [4.468, 1.082, 24.533], [8.478, 1.102, 20.98], [9.759, 6.322, 22.593], [4.508, 6.327, 22.573], [7.896, 8.015, 17.341], [6.511, 3.11, 19.511], [8.35, 4.578, 23.077], [3.593, 4.473, 20.893], [8.35, 1.078, 23.077], [0.518, 6.323, 24.172], [7.236, 6.33, 22.782], [5.758, -0.67, 24.165], [4.467, 8.08, 24.529], [1.274, 8.055, 15.02], [0.519, 2.822, 24.172], [1.979, -0.678, 22.772], [4.507, 2.826, 22.577], [5.768, -0.223, 15.687], [0.822, 4.704, 20.368], [3.332, 1.171, 20.835], [5.76, 2.829, 24.164], [6.053, 3.785, 16.027], [5.693, 8.208, 19.797], [6.907, 4.58, 24.594], [0.496, 0.845, 20.657], [1.982, 2.826, 22.775], [9.723, 8.078, 24.549], [7.356, 7.207, 19.086], [8.311, 0.1, 15.971], [1.669, 1.072, 24.589], [10.284, 4.686, 17.137], [5.76, 6.33, 24.162], [5.957, 5.72, 19.521], [4.122, 3.338, 18.684], [4.304, 6.522, 20.396], [5.895, 4.346, 17.955], [3.395, -0.515, 18.862], [3.099, 1.075, 23.058], [6.91, 1.082, 24.599], [7.232, -0.668, 22.783], [4.739, 2.636, 20.488], [6.907, 8.081, 24.595], [3.098, 4.577, 23.057], [4.535, -0.747, 20.373], [1.979, 6.325, 22.77], [8.35, 8.081, 23.076], [0.312, 9.818, 18.538], [4.764, 7.39, 12.093], [9.011, 2.508, 18.9], [4.506, -0.672, 22.576], [9.727, 1.072, 24.546], [9.758, -0.682, 22.59], [10.181, 6.347, 20.575], [9.36, 9.361, 17.128], [2.018, 0.977, 17.026], [5.873, 0.845, 20.262], [-0.128, 8.806, 12.533], [1.811, 0.234, 15.745], [2.516, 7.521, 11.197], [1.85, 3.663, 13.499], [4.664, 5.831, 17.076], [9.197, 5.947, 16.764], [7.564, 1.382, 19.28], [8.819, 5.454, 14.838], [8.341, -0.393, 18.867], [7.022, 1.846, 14.896], [1.283, 9.055, 13.022], [3.598, 5.232, 14.899], [6.882, 0.676, 16.015], [6.761, 1.393, 17.398], [1.337, 2.623, 19.127], [3.664, 6.544, 11.502], [2.64, 7.106, 16.196], [3.327, 5.76, 16.38], [2.698, 9.555, 15.381], [2.407, 4.708, 16.98], [-0.094, 7.639, 11.384], [4.728, 2.734, 14.132], [6.036, 3.086, 14.685], [6.899, 3.972, 13.663], [7.519, 5.453, 17.585], [3.297, 5.373, 12.37]]}, "notes_on_the_results": {"note": "This is one small cell. Its step scatters from cell to cell by 0.6 to 1.2 V, depending on the layer, so only the mean of many is a prediction. A state's shares are as the DFT code divides it among the atoms, and another division would give other shares. In 30 of the 114 cells in the mean, cutting 3 bonds or fewer would part the two films. The other 84 have a mean shift of −0.62 ± 0.10 V."}, "run_times": ["melt and quench of 2 cells with the learned potential PET-MAD, 64 runs (172 atoms): 2,128 to 6,033 s each on 4 vCPUs (AMD EPYC, Intel Xeon).", "r²SCAN relaxation, 127 runs (172 atoms): 105 to 955 s each on 16 vCPUs (AMD EPYC, Intel Xeon).", "HSE06 single point, 3 runs (172 atoms): 422 to 523 s each on 16 vCPUs (AMD EPYC, Intel Xeon)."]}